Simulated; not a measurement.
{"series": "Permittivity and gap: perovskite AZrO₃ with 1 Al for Zr and 1 Nb for Zr in 8 formula units, in the lowest arrangement found, stress-free", "what_changes": "A", "about": "These values are gathered from the members' own records, and the series may have further members that aren't given here. A pair of members is compared in the methods that have both. The methods disagree on it if two put it in opposite orders, each by more than any stated margin, and it's otherwise too close to tell if one is within that margin. Signs are counted likewise. A percentage is null where the mean size is within the margin. Agreement between methods doesn't show that they're right.", "quantities": [{"quantity": "1000 over the mean static permittivity", "methods_and_checks": ["DFT in VASP at 0 K, in small ordered cells, from structures that the learned potential PET-MAD proposed. Each functional has its own relaxations. A ferroelectric cell's permittivity is that of one frozen domain. So a dopant or strain that makes it more polar can lower it here, and yet raise it at room temperature, by bringing the Curie point nearer. No such permittivity has a check against measurements. Of the checks against measurements that bear on such cells, r²SCAN+rVV10 passed 2 and missed 1, as the members' records say. It missed the check of changes with doping and alloying. A doped cell is one arrangement in one shape of cell, either of which can decide the sign of a change."], "members": [{"member": "Ba", "note": "Its own record lists a doubt.", "r²SCAN+rVV10": 15.0, "PBEsol": 10.9, "LDA": 13.9}, {"member": "Sr", "note": "As the cell repeats, its added Nb and Al atoms form endless rows of sites under 4 Å apart.", "r²SCAN+rVV10": 21.1, "PBEsol": 18.1, "LDA": 20.1}], "agreement": {"margin": 0.4, "all methods": {"on_each_member's_sign": {"agree": 2, "disagree": 0}, "on_each_pair's_order": {"agree": 1, "disagree": 0}}, "PBEsol against r²SCAN+rVV10": {"on_each_member's_sign": {"agree": 2, "disagree": 0}, "on_each_pair's_order": {"agree": 1, "disagree": 0}, "mean_difference": -3.55, "mean_absolute_difference_as_percent_of_the_mean_size": 19.7, "mean_absolute_difference_in_changes_between_members_as_percent_of_their_mean_size": 18.0}, "LDA against r²SCAN+rVV10": {"on_each_member's_sign": {"agree": 2, "disagree": 0}, "on_each_pair's_order": {"agree": 1, "disagree": 0}, "mean_difference": -1.05, "mean_absolute_difference_as_percent_of_the_mean_size": 5.8, "mean_absolute_difference_in_changes_between_members_as_percent_of_their_mean_size": 1.6}}}, {"quantity": "the permittivity between fields of ±1 MV/cm along the most polarisable axis", "methods_and_checks": ["DFT in VASP at 0 K, in small ordered cells, from structures that the learned potential PET-MAD proposed. Each functional has its own relaxations. For such cells it has no check against measurements. A doped cell is one arrangement in one shape of cell, either of which can decide the sign of a change."], "members": [{"member": "Ba", "note": "Its own record lists a doubt.", "r²SCAN+rVV10": 61.0, "PBEsol": 77.7, "LDA": 66.8}, {"member": "Sr", "note": "As the cell repeats, its added Nb and Al atoms form endless rows of sites under 4 Å apart.", "r²SCAN+rVV10": 47.3, "PBEsol": 57.0, "LDA": 52.6}], "agreement": {"margin": 1.8, "all methods": {"on_each_member's_sign": {"agree": 2, "disagree": 0}, "on_each_pair's_order": {"agree": 1, "disagree": 0}}, "PBEsol against r²SCAN+rVV10": {"on_each_member's_sign": {"agree": 2, "disagree": 0}, "on_each_pair's_order": {"agree": 1, "disagree": 0}, "mean_difference": 13.2, "mean_absolute_difference_as_percent_of_the_mean_size": 24.4, "mean_absolute_difference_in_changes_between_members_as_percent_of_their_mean_size": 51.1}, "LDA against r²SCAN+rVV10": {"on_each_member's_sign": {"agree": 2, "disagree": 0}, "on_each_pair's_order": {"agree": 1, "disagree": 0}, "mean_difference": 5.55, "mean_absolute_difference_as_percent_of_the_mean_size": 10.2, "mean_absolute_difference_in_changes_between_members_as_percent_of_their_mean_size": 3.6}}}, {"quantity": "the gap, in eV", "methods_and_checks": ["DFT in VASP at 0 K, in small ordered cells, from structures that the learned potential PET-MAD proposed. Each functional has its own relaxations, but for the hybrids and any G₀W₀, which are on the r²SCAN+rVV10 structures. Of the checks against measurements that bear on such cells, HSE06 passed 1 and missed none, as the members' records say. A doped cell is one arrangement in one shape of cell, either of which can decide the sign of a change."], "members": [{"member": "Ba", "note": "Its own record lists a doubt.", "r²SCAN+rVV10": 2.98, "PBEsol": 2.56, "LDA": 2.57, "HSE06": 3.98, "dielectric-dependent hybrid": 4.3}, {"member": "Sr", "note": "As the cell repeats, its added Nb and Al atoms form endless rows of sites under 4 Å apart.", "r²SCAN+rVV10": 3.29, "PBEsol": 2.89, "LDA": 2.94, "HSE06": 4.34, "dielectric-dependent hybrid": 4.76}], "agreement": {"margin": 0.02, "all methods": {"on_each_member's_sign": {"agree": 2, "disagree": 0}, "on_each_pair's_order": {"agree": 1, "disagree": 0}}, "PBEsol against r²SCAN+rVV10": {"on_each_member's_sign": {"agree": 2, "disagree": 0}, "on_each_pair's_order": {"agree": 1, "disagree": 0}, "mean_difference": -0.41, "mean_absolute_difference_as_percent_of_the_mean_size": 13.1, "mean_absolute_difference_in_changes_between_members_as_percent_of_their_mean_size": 6.5}, "LDA against r²SCAN+rVV10": {"on_each_member's_sign": {"agree": 2, "disagree": 0}, "on_each_pair's_order": {"agree": 1, "disagree": 0}, "mean_difference": -0.38, "mean_absolute_difference_as_percent_of_the_mean_size": 12.1, "mean_absolute_difference_in_changes_between_members_as_percent_of_their_mean_size": 19.4}, "HSE06 against r²SCAN+rVV10": {"on_each_member's_sign": {"agree": 2, "disagree": 0}, "on_each_pair's_order": {"agree": 1, "disagree": 0}, "mean_difference": 1.02, "mean_absolute_difference_as_percent_of_the_mean_size": 32.7, "mean_absolute_difference_in_changes_between_members_as_percent_of_their_mean_size": 16.1}, "dielectric-dependent hybrid against r²SCAN+rVV10": {"on_each_member's_sign": {"agree": 2, "disagree": 0}, "on_each_pair's_order": {"agree": 1, "disagree": 0}, "mean_difference": 1.39, "mean_absolute_difference_as_percent_of_the_mean_size": 44.5, "mean_absolute_difference_in_changes_between_members_as_percent_of_their_mean_size": 48.4}}}]}